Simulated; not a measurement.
{"formula": "KCaBiCl6", "space_group": "P-31c", "property": "spin–orbit splittings at the band edges", "method": {"name": "r²SCAN with spin–orbit coupling", "program": "dft", "known_error": "In our tests on 11 semiconductors with no atom heavier than tellurium, r²SCAN's split-off energies were typically 5% under the measured ones (in Carrier and Wei, arXiv:cond-mat/0403409), while its gaps are usually too narrow, and its spin splittings have had only one test against measurement (Sakano et al., arXiv:1205.3005)."}, "notes": ["The bands, and so the gap, were made self-consistent with spin–orbit coupling, with no atom moved.", "The crystal has an inversion, which with time reversal keeps every level twofold, so no band's spins are split.", "Coordinates of k are in the reciprocal axes of the conventional cell.", "The remaining notes are on the crystal's structure and ground state.", "Without spin–orbit coupling, the gap in r²SCAN+rVV10 of a compound of Pb, Bi or Po can be far wider than the real one, as it is in PbTe and Bi₂Te₃.", "With spin–orbit coupling a gap in r²SCAN+rVV10 is usually too narrow, so it needn't be nearer the real one than the gap without."], "structure": {"cell": {"a": 7.09, "c": 12.901}, "sites": [["K", "2b", 0, 0, 0], ["Ca", "2c", "1/3", "2/3", 0.25], ["Bi", "2d", "2/3", "1/3", 0.25], ["Cl", "12i", 0.0012, 0.3663, 0.6316]], "relaxed_in": "r²SCAN+rVV10", "starting_structure": "a calculated one from the Alexandria database"}, "values": {"r²SCAN_gap_without_the_coupling_eV": 4.67, "r²SCAN_gap_with_the_coupling_eV": 3.5, "valence_top_at": "near k = (0.42, 0, 0)", "conduction_bottom_at": "near k = (0.33, 0.33, 0.33)", "valence_spin_splitting_meV": 0, "valence_spin_splitting_coefficient_α_eV_Å": 0, "conduction_spin_splitting_meV": 0, "conduction_spin_splitting_coefficient_α_eV_Å": 0}, "ground_state": {"method": "r²SCAN+rVV10", "program": "dft", "energy_above_hull_meV_per_atom": 21, "magnetic_order": "none"}, "notes_on_the_results": {"notes": ["Without the coupling, neither edge is a threefold level that lies clear of the other bands, so no split-off energy is given."]}, "run_times": {"this_property": ["r²SCAN single point, 2 runs (18 atoms): 13 s (32 k-points) and 16 s (75 k-points) on 4 vCPUs (Intel Xeon).", "r²SCAN single point with band energies (18 atoms, 32 k-points, bands at 25 k-points): 11 s on 16 vCPUs (Intel Xeon).", "r²SCAN single point with band energies (18 atoms, 32 k-points, bands at 15 k-points): 33 s on 4 vCPUs (Intel Xeon).", "r²SCAN+SOC single point with band energies (18 atoms, 32 k-points, with a search for the band edges over many further k-points): 25 s on 16 vCPUs (Intel Xeon).", "Together these used 14 vCPU-minutes."]}}